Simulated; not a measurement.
{"formula": "HfTi3As2P2", "space_group": "P3m1", "property": "electric field gradients and quadrupole couplings", "method": {"name": "r²SCAN", "program": "dft", "known_error": "In our tests on 74 crystals, 83 quadrupole couplings of various elements lay typically 10% from the measured ones, and within 25% four times in five, though small ones can be far off."}, "notes": ["The gradients are for atoms at rest. Vzz is the tensor's principal value of largest size. A coupling is the size of eQVzz/h, for the isotope's tabulated quadrupole moment Q (Stone, IAEA, INDC(NDS)-0833, 2021). A site's number counts its element's sites in the structure's order.", "Spin–orbit coupling is left out, which can move the gradients at and beside Hf. In our tests it moved some heavy elements' by next to nothing, and Bi's in Bi₂Se₃ by over half."], "structure": {"cell": {"a": 3.599, "c": 12.033}, "sites": [["Hf", "1a", 0, 0, 0], ["Ti", "1a", 0, 0, 0.282], ["Ti", "1b", "1/3", "2/3", 0.4987], ["Ti", "1b", "1/3", "2/3", 0.7702], ["As", "1a", 0, 0, 0.6344], ["As", "1b", "1/3", "2/3", 0.1465], ["P", "1c", "2/3", "1/3", 0.3904], ["P", "1c", "2/3", "1/3", 0.8774]], "relaxed_in": "r²SCAN", "starting_structure": "a calculated one from the Open Quantum Materials Database"}, "values": {"sites": {"Hf": {"Vzz_1e21_V_per_m2": -6.05, "asymmetry": 0.0, "isotope": "177Hf", "quadrupole_coupling_size_MHz": 493, "highest_NQR_line_MHz": 106}, "Ti1": {"Vzz_1e21_V_per_m2": -1.52, "asymmetry": 0.0, "isotope": "49Ti", "quadrupole_coupling_size_MHz": 9.07, "highest_NQR_line_MHz": 1.94}, "Ti2": {"Vzz_1e21_V_per_m2": -1.56, "asymmetry": 0.0, "isotope": "49Ti", "quadrupole_coupling_size_MHz": 9.33, "highest_NQR_line_MHz": 2.0}, "Ti3": {"Vzz_1e21_V_per_m2": -1.69, "asymmetry": 0.0, "isotope": "49Ti", "quadrupole_coupling_size_MHz": 10.1, "highest_NQR_line_MHz": 2.17}, "As1": {"Vzz_1e21_V_per_m2": -1.8, "asymmetry": 0.0, "Vzz_axis": "along c", "isotope": "75As", "quadrupole_coupling_size_MHz": 13.5, "highest_NQR_line_MHz": 6.76}, "As2": {"Vzz_1e21_V_per_m2": -0.78, "asymmetry": 0.0, "Vzz_axis": "along c", "isotope": "75As", "quadrupole_coupling_size_MHz": 5.88, "highest_NQR_line_MHz": 2.94}, "P1": {"Vzz_1e21_V_per_m2": 0.91, "asymmetry": 0.0}, "P2": {"Vzz_1e21_V_per_m2": 0.95, "asymmetry": 0.0}}}, "ground_state": {"method": "r²SCAN", "program": "dft", "energy_above_hull_meV_per_atom": 5, "magnetic_order": "none"}, "notes_on_the_results": {"notes": ["By Löwdin's projections, As1's p orbital along the axis of Vzz holds 1.32 electrons, and the two across it 1.28 each on average; As2's p orbital along the axis of Vzz holds 1.31 electrons, and the two across it 1.28 each on average. These counts move charge from anions to cations, so they compare only between sites with like neighbours, and to about 0.03 electron. In our tests an imbalance of under 0.2 electron followed the gradient poorly.", "At Hf, Ti1, Ti2, Ti3, P1 and P2, a coarser mesh of k-points may change the gradient by up to a quarter, or by 0.04 × 10²¹ V/m² where it is small."]}, "run_times": {"this_property": ["r²SCAN single point with electric field gradients, 2 runs (8 atoms): 19 s (1,800 k-points) and 36 s (3,549 k-points) on 16 vCPUs (AMD EPYC).", "r²SCAN single point (8 atoms, 784 k-points): 45 s on 4 vCPUs (AMD EPYC).", "Together these used 18 vCPU-minutes."]}}